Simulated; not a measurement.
{"formula": "Ba5Er8Zn4O21", "space_group": "I4/m", "property": "orbital make-up of the electronic states", "method": {"name": "r²SCAN, with Löwdin's projections of the states", "program": "our DFT code", "known_error": "In our tests on 61 crystals, our DFT code and VASP agreed within 0.05 eV on a centre and 1 point on a share nine times in ten, but another choice of orbitals often changes a share by 10 to 60% of itself, and typically moves a centre by 0.1 eV, or by 0.3 for an early metal's d and 0.7 for a metal's p."}, "notes": ["Our DFT code projects the states on free atoms' orbitals, made orthogonal by Löwdin's method, and our own script averages over energy, so counts and shares are approximate.", "A shell's centre is the mean energy of the middle 80% of its filled states, over all its element's atoms, and its marks are the means around their 10% and 90% points. Its count includes its share of the bonds, so a formally empty shell has one too.", "What a shell has below the lowest energy that is counted, as in the 2s bands of N, O and F, is left out, so its count can be short.", "In our tests against measurement (in arXiv:1505.05245 and arXiv:2007.11150), r²SCAN put the d states of Zn and Cd 1.6 to 3.2 eV too high.", "Energies are from the valence-band top, and states are counted down to −12 eV, or −17 for Ba 5p and Zn 3d. A shell may have gaps between its marks, so its centre is a mean and needn't be a level. Weight in a distant band can pull a mark far out, and the centre too.", "The shares of the highest filled and the lowest empty state are means over any states that are degenerate with them. Those within 0.3 eV can differ, since a flatter band nearby can outweigh that state.", "The rest of the states lies in shells that aren't named, such as most elements' outer s, or in no orbital, as between the atoms. Most metals' empty p shells aren't projected on, so their neighbours' counts and shares take in part of that weight.", "The empty d shell of Ba is projected on for the shares, and not for the counts.", "The d shells of Ba and Er are wide enough to take in part of the neighbours' states, so their weight in the filled states can be too high.", "These states are calculated without spin–orbit coupling, which would split Ba 5p.", "The remaining notes are on the crystal's structure and ground state.", "Er is calculated as trivalent, with its 4f electrons held in the core, so their moment and levels are left out. Its PAW file is pslibrary's, regenerated with an added f projector that was set by agreement with VASP.", "The gap in r²SCAN is usually too narrow, but the 4f levels that are left out, above all Pr's and Tb's, can really lie inside a wide gap, and make the real one narrower still."], "values": {"filled_shells": {"Ba 5p": {"electrons_per_atom": 5.9, "centre_eV": -11.08, "lower_mark_eV": -11.4, "upper_mark_eV": -10.1}, "Er 5d": {"electrons_per_atom": 1.3, "centre_eV": -2.79, "lower_mark_eV": -5.0, "upper_mark_eV": -1.3}, "Zn 3d": {"electrons_per_atom": 9.9, "centre_eV": -4.93, "lower_mark_eV": -5.3, "upper_mark_eV": -2.5}, "O 2p": {"electrons_per_atom": 5.1, "centre_eV": -1.96, "lower_mark_eV": -4.2, "upper_mark_eV": -0.6}}, "shares_within_0.3_eV_of_the_valence_band_top_percent": {"O 2p": 83, "Zn 3d": 12, "Er 5d": 2, "the rest": 3}, "shares_within_0.3_eV_of_the_conduction_band_bottom_percent": {"Er 5d": 40, "Ba 5d": 39, "O 2p": 12, "Zn 3d": 1, "the rest": 8}, "shares_of_the_highest_filled_state_percent": {"O 2p": 89, "Zn 3d": 8, "the rest": 2}, "shares_of_the_lowest_empty_state_percent": {"Er 5d": 41, "Ba 5d": 38, "O 2p": 11, "Zn 3d": 1, "the rest": 10}}, "structure": {"cell": {"a": 13.642, "c": 5.661}, "sites": [["Ba", "2a", 0, 0, 0], ["Ba", "8h", 0.1398, 0.4641, 0], ["Er", "8h", 0.168, 0.7525, 0], ["Er", "8h", 0.3577, 0.5881, 0], ["Zn", "8h", 0.0405, 0.2498, 0], ["O", "2b", 0, 0, 0.5], ["O", "8h", 0.0386, 0.6294, 0], ["O", "16i", 0.0482, 0.8226, 0.2502], ["O", "16i", 0.1481, 0.2574, 0.2481]], "relaxed_in": "r²SCAN", "starting_structure": "a measured one from the Crystallography Open Database"}, "ground_state": {"method": "r²SCAN", "program": "our DFT code", "energy_above_hull_meV_per_atom": 0, "magnetic_order_without_4f_moments": "none"}, "notes_on_the_results": {"notes": ["The highest energy at which Ba 5p holds most of the states is −10.68 eV, and the next band begins 5.20 eV above that."]}, "run_times": {"this_property": ["Our DFT code, r²SCAN single point with density of states, 2 runs (38 atoms, 5×5×5 k-mesh, 11×11×11 k-mesh for the density of states): 3.3 to 4.0 min each on 16 vCPUs (AMD EPYC).", "Of these, the runs added for the analysis of the shells (methods run: r²SCAN) used 64 vCPU-minutes.", "Of these, the runs added for the analysis of the band edges (methods run: r²SCAN) used 53 vCPU-minutes.", "A calculation may also rest on runs that weren't added for it."]}}